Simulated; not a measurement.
{"compound": "Mn2Na2(hfac)6(C3H6O)2", "formula": "C36H18F36Mn2Na2O14", "g_per_mol": 1514.3, "ligands_with_charges_guessed_from_their_bond_lengths": {"hfac": "FC(F)(F)C(=O)C=C([O-])C(F)(F)F, bound 3 by 2 O to 2 metal atoms, 3 by 2 O to 3 metal atoms", "C3H6O": "CC(C)=O, bound by 1 O"}, "crystal": "The start is a measured structure (at 100 K, Zheng Wei et al., 2013, doi:10.1021/ja4069529; COD 4120358). Some of its sites were disordered, and only one of each was kept. As it's used here, it's in P2_1/c and is made of molecules, with 4 C36H18F36Mn2Na2O14 in a primitive cell.", "sought": "its enthalpy of sublimation and vapour pressure", "method": "Plane-wave PAW DFT in VASP 6.6.1, at 520 eV, without spin–orbit coupling. rev-vdW-DF2 relaxed the crystal, with its cell and in its starting symmetry unless a mode at Γ proved clearly unstable, and the free molecule. r²SCAN-D4, r²SCAN+rVV10 and, in all but the dearest crystals, PBE0-D4 are single points on those structures. The compound is taken to stay this crystal and to evaporate whole: melting, other crystal forms, the loss of a ligand and decomposition weren't calculated, so a value doesn't show that it can be sublimed.", "no_result": "The free molecule's relaxation failed, or changed its bonds.", "run_times": ["r²SCAN single point on a molecule, to choose its spin, in VASP, 7 runs (108 atoms): 1,914 to 10,217 s each on 32 vCPUs (AMD EPYC, Intel Xeon).", "rev-vdW-DF2 relaxation of a crystal and its cell in VASP, 3 runs (432 atoms): 26,238 to 33,015 s each on 32 vCPUs (AMD EPYC, Intel Xeon).", "a search of a molecule's shapes, with the learned potential OrbMol-v2 (108 atoms): 792 s on 8 vCPUs (AMD EPYC).", "a molecule's relaxation in VASP, with no result as it passed its time limit, 2 runs: 54,004 s each on 32 vCPUs (AMD EPYC, Intel Xeon).", "a molecule's relaxation in VASP, with no result as it passed its time limit: 54,004 s on 60 vCPUs (Intel Xeon).", "a molecule's relaxation in VASP, with no result: 23,477 s on 60 vCPUs (Intel Xeon)."]}